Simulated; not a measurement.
{"formula": "SrRh4Sn6", "space_group": "I-42m", "property": "relaxed structure and formation energy", "method": {"name": "r²SCAN", "program": "dft", "known_error": "On alloys and other crystals with few anions or none in our tests, it missed measured formation enthalpies by 0.05 eV per atom and volumes by 1.5% on average. Its competing phases and elements may have used any of our builds. Put on one zero, their energies agreed within 0.13 meV per atom in nine of ten, but about one magnetic run in fifty ended in another state."}, "notes": ["A learned potential took the relaxation's first steps, and DFT finished it. No distortion of lower symmetry was looked for, except any that an order of spins or orbitals brings, so the crystal may be unstable against one.", "The values with spin–orbit coupling rest on a further run, with no atom moved. All the others leave it out.", "The hull is built from a list of measured and predicted phases of these elements, in the same method. Most of those were relaxed by a learned potential and then loosely by DFT, which in a few left the potential's cell as it was.", "In our tests the cohesive energies of 22 transition metals missed by 0.4 eV per atom on average, and a compound carries its elements' errors in proportion.", "The states at the Fermi level are averaged over about 0.1 eV.", "A label such as Sn1 counts that element's sites, in the structure's order.", "The formation energy is relative to fcc Sr (ferromagnetic in r²SCAN, unlike the real metal; the moments lower that metal by about 8 meV per Sr atom), fcc Rh and grey Sn.", "Our list of phases has no other structure of this formula, so none was compared.", "r²SCAN puts grey tin, the reference for Sn, about 0.1 eV per atom too far below white tin, the metal (against the real difference in Mehl et al., arXiv:2010.07168). So a metal's formation energy can be about 0.1 eV too high for each Sn atom, as our fit to measured intermetallics also finds, with a wide scatter. That changes its energy above the hull only where elemental Sn is a competing phase."], "structure": {"cell": {"a": 7.005, "c": 9.675}, "sites": [["Sr", "2a", 0, 0, 0], ["Rh", "8i", 0.1766, 0.1766, 0.4181], ["Sn", "4c", 0, 0.5, 0], ["Sn", "8i", 0.1726, 0.1726, 0.6993]], "relaxed_in": "r²SCAN", "before_relaxation": {"source": "a calculated one from the Open Quantum Materials Database", "space_group": "I-42m", "cell": {"a": 7.051, "c": 9.762}, "sites": [["Sr", "2a", 0, 0, 0], ["Rh", "8i", 0.1763, 0.1763, 0.419], ["Sn", "4c", 0, 0.5, 0], ["Sn", "8i", 0.1731, 0.1731, 0.7006]]}}, "values": {"formation_energy_eV_per_atom": -0.594, "energy_above_hull_meV_per_atom": 0, "cohesive_energy_eV_per_atom": 4.51, "band_gap_eV": 0.0, "states_at_fermi_level_per_eV_per_atom": 0.27, "unenhanced_sommerfeld_coefficient_mJ_per_K2_per_mol_of_atoms": 0.63, "density_g_per_cm3": 8.47, "volume_Å3_per_atom": 21.58, "magnetic_order": "none", "formation_energy_with_spin_orbit_eV_per_atom": -0.591, "band_gap_with_spin_orbit_eV": 0.0, "states_at_fermi_level_with_spin_orbit_per_eV_per_atom": 0.27, "dimensions_of_bonding": 3, "is_polar": false, "nearest_neighbours_Å": {"Rh–Sn": 2.59, "Sr–Rh": 3.3}, "neighbours": {"Sr": "4 Rh at 3.30 Å and 12 Sn (4 at 3.37, 4 at 3.50 and 4 at 3.77 Å)", "Rh": "6 Sn (1 at 2.59, 4 at 2.70 and 1 at 2.72 Å), 2 Rh at 2.94 Å and 1 Sr at 3.30 Å", "Sn1": "4 Rh at 2.70 Å, 4 Sn at 3.23 Å and 2 Sr at 3.50 Å", "Sn2": "4 Rh (1 at 2.59, 2 at 2.70 and 1 at 2.72 Å), 3 Sn (2 at 3.23 and 1 at 3.42 Å) and 2 Sr at 3.37 and 3.77 Å"}, "lowest_mixture_of_other_formulas": [{"formula": "Rh5Sn7", "space_group": "I4mm", "share_of_atoms": 0.545, "formation_energy_eV_per_atom": -0.453, "structure_is_by_analogy": true}, {"formula": "SrRhSn2", "space_group": "Cmcm", "share_of_atoms": 0.364, "formation_energy_eV_per_atom": -0.685, "structure_is_by_analogy": true}, {"formula": "RhSn", "space_group": "Pnma", "share_of_atoms": 0.091, "formation_energy_eV_per_atom": -0.488, "structure_is_by_analogy": true}], "energy_above_that_mixture_meV_per_atom": -53}, "notes_on_the_results": {"notes": ["The RhSn in the mixture lies 27 meV per atom below a measured form, which is in space group P2_13 (COD 1538742).", "The relaxed crystal is itself among the listed phases, one from OQMD.", "No lower state came from starting with parallel spins."]}, "run_times": {"relaxation_and_ground_state": ["The learned potential PET-MAD, first guess at the structure, which DFT may not use (11 atoms): 13 s on 4 vCPUs (AMD EPYC).", "r²SCAN single point, 5 runs (11 atoms): from 12 s (5×5×5 k-mesh, light settings) to 26 s (7×7×7 k-mesh) on 4 vCPUs (AMD EPYC), summing to 1.7 min.", "r²SCAN relaxation (11 atoms, 192 k-points, 5 steps): 21 s on 16 vCPUs (AMD EPYC).", "r²SCAN single point with band energies (11 atoms, 192 k-points, bands at 106 k-points): 20 s on 16 vCPUs (AMD EPYC).", "r²SCAN single point with density of states (11 atoms, 75 k-points, 600-point k-mesh for the density of states): 28 s on 4 vCPUs (AMD EPYC).", "r²SCAN+SOC single point with density of states (11 atoms, 75 k-points, 600-point k-mesh for the density of states): 31 s on 16 vCPUs (AMD EPYC).", "Together these used 29 vCPU-minutes."]}}